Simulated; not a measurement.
{"formula": "AgZnAsO4", "space_group": "I-4", "property": "point defect", "of": {"defect": "Ag on Zn's site"}, "method": {"name": "HSE06 supercell at one k-point, with the atoms held where r²SCAN left them after a search in PBEsol, and corrected for its size", "program": "VASP 6.6.1, with our DFT code for the band gap and the permittivities, and pydefect 0.10.1 for the correction", "known_error": "This sort of defect wasn't checked systematically, but donors' levels deeper than 0.1 eV were 0.3 eV from measured ones on average, and anion vacancies' 0.5 eV; it binds localised holes less deeply than our study in r²SCAN, by up to 2 eV in the widest gaps."}, "notes": ["Charges from +1 to −3 were calculated, in a supercell of 56 atoms whose images lie 10.1 Å apart. There, at one mean-value k-point, away from Γ, VASP relaxed 17 defect structures with PBEsol, and then, with r²SCAN, the best at each charge that the defect held. A relaxation stops, often at its first step in the second functional, once it is predicted to gain under 4 meV more in the first or 8 meV in the second, and that gain is counted. One that runs out of steps may have up to 50 meV left. The size correction (after Kumagai and Oba) uses a static permittivity of 7.1 to 8.9 by axis.", "VASP then ran HSE06 on four of the defect's structures and on the perfect cell, with the atoms held. Those are the states that were stable in r²SCAN or might become so, with any other spin that lay lowest in PBEsol but that neither of the two could hold, and the hybrid hasn't tested any other charge. The valence-band top is the perfect cell's highest level, moved by r²SCAN's step from its k-point to the true top, and the gap of 2.8 eV is HSE06's by our DFT code.", "Only the nearest neighbours are listed, so longer bonds may be left out.", "The remaining notes are on the crystal's structure and ground state.", "r²SCAN puts Cu's and Ag's filled d levels too high, so such a compound's gap is typically 0.8 to 1.5 eV too narrow, and can close."], "caution": "Some of these results are doubtful; see the notes after them.", "values": {"host_band_gap_eV": 2.8, "stable_charges": [0, -1], "transition_levels": [{"charges": "0/-1", "above_valence_band_eV": 0.77, "below_conduction_band_eV": 2.03}]}, "structure": {"cell": {"a": 5.048, "c": 8.002}, "sites": [["Ag", "2a", 0, 0, 0], ["Zn", "2c", 0, 0.5, 0.25], ["As", "2b", 0, 0, 0.5], ["O", "8g", 0.1661, 0.2216, 0.3805]], "relaxed_in": "r²SCAN", "starting_structure": "a calculated one from the Alexandria database"}, "ground_state": {"method": "r²SCAN", "program": "our DFT code", "energy_above_hull_meV_per_atom": 19, "magnetic_order": "none"}, "notes_on_the_results": {"notes": ["As the Fermi level rises through the gap, the defect's charge goes from 0 to −1. (0/−1) lies 0.77 eV above the valence-band top and 2.03 eV below the conduction-band bottom. No positive state was found to be stable in the gap (though the crossing (+1/0) lies only 0.06 eV inside the valence band).", "Counting from the valence-band top, the study from r²SCAN's energies, in the same gap, has (+1/0) unsettled at 0.56 eV; (0/−1) at 1.38 eV. That study's energy at a charge of 0 isn't plain r²SCAN's, whose self-interaction tends to spread a carrier. The trapped hole's energy is taken from its orbital, as calculated in the same structure without that carrier. Not all of that study's levels are settled.", "At a charge of −1, it has 4 O at 2.20 to 2.39 Å, where Zn had 4 O at 1.94 Å, and lies 0.4 Å off the site. At a charge of 0, with one unpaired electron and 48% of the atoms' spin on one Ag, it has 4 O at 2.11 to 2.45 Å, where Zn had 4 O at 1.94 Å, and lies 0.7 Å off the site, and 2 O atoms have moved 0.7 to 0.8 Å away from the defect's site.", "With self-interaction taken out, the study in r²SCAN traps a hole 1.38 eV from the valence-band top, at a charge of 0. Methods can differ by half an eV or more on such a carrier, even on one structure.", "At a charge of +1 at least one starting structure didn't settle, or rearranged the whole cell, and is left out. Where Ag has a partly filled d or f shell, its levels are less sure, since its structures and spins come from semilocal functionals, and a hybrid too can misplace such a shell.", "HSE06 often makes so wide a gap too narrow, by a few tenths of an eV or, in the widest, by over 2 eV, so levels may lie further from one edge or both than is given, and one just inside the true gap may be missed."]}, "run_times": {"this_property": ["Our DFT code, r²SCAN single point (7 atoms, 5×5×5 k-mesh): 6 s on 4 vCPUs (Intel Xeon).", "Our DFT code, HSE06 single point with band energies (7 atoms, 6×6×6 k-mesh, bands at 1 k-point): 33 s on 16 vCPUs (Intel Xeon).", "Our DFT code, r²SCAN single point with band energies (7 atoms, 6×6×6 k-mesh, bands at 4 k-points): 8 s on 4 vCPUs (Intel Xeon).", "Our DFT code, r²SCAN DFPT Γ-point phonons, permittivity and Born charges with their ground state (7 atoms, 144 k-points, further k-points of its own for the field's response): 30 s on 16 vCPUs (AMD EPYC).", "pydefect, finite-size charge corrections, 29 runs: 2 to 4 s each on 4 vCPUs (AMD EPYC), summing to 73 s.", "Its runs, timed or not, include those on the perfect crystal, and the semilocal search for the defect's structures."]}}